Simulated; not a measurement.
{"formula": "CsTiO(AsO4)", "space_group": "Pna2_1", "property": "orbital make-up of the electronic states", "method": {"name": "r²SCAN, with Löwdin's projections of the states", "program": "our DFT code", "known_error": "In our tests on 61 crystals, our DFT code and VASP agreed within 0.05 eV on a centre and 1 point on a share nine times in ten, but another choice of orbitals often changes a share by 10 to 60% of itself, and typically moves a centre by 0.1 eV, or by 0.3 for an early metal's d and 0.7 for a metal's p."}, "notes": ["Our DFT code projects the states on free atoms' orbitals, made orthogonal by Löwdin's method, and our own script averages over energy, so counts and shares are approximate.", "A shell's centre is the mean energy of the middle 80% of its filled states, over all its element's atoms, and its marks are the means around their 10% and 90% points. Its count includes its share of the bonds, so a formally empty shell has one too.", "What a shell has below the lowest energy that is counted, as in the 2s bands of N, O and F, is left out, so its count can be short.", "Energies are from the valence-band top, and states are counted down to −12 eV, or −17 for Cs 5p and As 4s. A shell may have gaps between its marks, so its centre is a mean and needn't be a level. Weight in a distant band can pull a mark far out, and the centre too.", "The shares of the highest filled and the lowest empty state are means over any states that are degenerate with them. Those within 0.3 eV can differ, since a flatter band nearby can outweigh that state.", "The rest of the states lies in shells that aren't named, such as most elements' outer s, or in no orbital, as between the atoms. Most metals' empty p shells aren't projected on, so their neighbours' counts and shares take in part of that weight.", "The empty d shell of Cs isn't projected on, so the other atoms' shares take in part of that weight.", "These states are calculated without spin–orbit coupling, which would split Cs 5p.", "The remaining notes are on the crystal's structure and ground state.", "In a wide-gap oxide of Ti, V, Nb, Ta, Mo or W, the gap in r²SCAN is typically 0 to 15% below the measured edge of absorption, by our tests."], "structure": {"cell": {"a": 13.499, "b": 6.885, "c": 10.691}, "sites": [["Cs", "4a", 0.1111, 0.1961, 0], ["Cs", "4a", 0.1139, 0.7862, 0.2426], ["Ti", "4a", 0.1294, 0.502, 0.5869], ["Ti", "4a", 0.2517, 0.2613, 0.3372], ["As", "4a", -0.0002, 0.6709, 0.8327], ["As", "4a", 0.1774, 0.0042, 0.5804], ["O", "4a", 0.0156, 0.4809, 0.4528], ["O", "4a", 0.015, 0.5402, 0.7001], ["O", "4a", 0.1038, 0.1947, 0.3088], ["O", "4a", 0.1012, 0.8125, 0.8563], ["O", "4a", 0.1102, 0.2034, 0.6169], ["O", "4a", 0.1122, 0.804, 0.5416], ["O", "4a", 0.2165, 0.4403, 0.4541], ["O", "4a", 0.217, 0.5648, 0.7024], ["O", "4a", 0.2465, 0.4546, 0.2023], ["O", "4a", 0.2449, 0.5492, 0.9583]], "relaxed_in": "r²SCAN", "starting_structure": "a measured one from the Crystallography Open Database"}, "values": {"filled_shells": {"Cs 5p": {"electrons_per_atom": 5.9, "centre_eV": -5.61, "lower_mark_eV": -6.1, "upper_mark_eV": -3.8}, "Ti 3d": {"electrons_per_atom": 1.9, "centre_eV": -2.64, "lower_mark_eV": -5.2, "upper_mark_eV": -0.8}, "As 4s": {"electrons_per_atom": 0.5, "centre_eV": -8.17, "lower_mark_eV": -8.4, "upper_mark_eV": -7.4}, "As 4p": {"electrons_per_atom": 1.2, "centre_eV": -4.47, "lower_mark_eV": -5.5, "upper_mark_eV": -2.4}, "O 2p": {"electrons_per_atom": 5.0, "centre_eV": -2.0, "lower_mark_eV": -5.2, "upper_mark_eV": -0.3}}, "shares_within_0.3_eV_of_the_valence_band_top_percent": {"O 2p": 95, "Ti 3d": 2, "the rest": 3}, "shares_within_0.3_eV_of_the_conduction_band_bottom_percent": {"Ti 3d": 85, "O 2p": 10, "As 4p": 1, "As 4s": 1, "the rest": 3}, "shares_of_the_highest_filled_state_percent": {"O 2p": 96, "Ti 3d": 1, "the rest": 3}, "shares_of_the_lowest_empty_state_percent": {"Ti 3d": 85, "O 2p": 9, "As 4s": 2, "the rest": 3}}, "ground_state": {"method": "r²SCAN", "program": "our DFT code", "energy_above_hull_meV_per_atom": 0, "magnetic_order": "none"}, "notes_on_the_results": {"notes": ["The highest energy at which Cs 5p holds most of the states is −5.31 eV, and the next band begins 0.10 eV above that."]}, "run_times": {"this_property": ["Our DFT code, r²SCAN single point with density of states (64 atoms, 36 k-points, 240-point k-mesh for the density of states): 11 min on 16 vCPUs (AMD EPYC)."]}}